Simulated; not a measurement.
{"formula": "WMn2Ni9", "space_group": "P4/mmm", "property": "electric field gradients and quadrupole couplings", "method": {"name": "r²SCAN", "program": "our DFT code", "known_error": "In our tests on 74 crystals, none a known magnet or with a U, 83 quadrupole couplings lay typically 10% from the measured ones, but small ones can be far off, and in four salts with nearly degenerate d orbitals Fe's Mössbauer splittings were mostly 1.6 to 3 times too large."}, "notes": ["The gradients are for atoms at rest. Vzz is the tensor's principal value of largest size. A coupling is the size of eQVzz/h, for the isotope's tabulated quadrupole moment Q (Stone, IAEA, INDC(NDS)-0833, 2021). A site's number counts its element's sites in the structure's order.", "Spin–orbit coupling is left out, which can move the gradients at and beside W. In our tests it moved some heavy elements' by next to nothing, and Bi's in Bi₂Se₃ by over half.", "The gradient at Ni1, Ni2, Ni3 and Ni4 is less sure than the known error says. In our repeats of gradients over 0.3 × 10²¹ V/m² that passed our other checks, our DFT code's and VASP's sizes differed by over a quarter at 17 of 48 sites of Ni and 12 of 44 of Ir, against 4% of all others.", "We haven't compared a gradient at W with measurement, so the known error doesn't cover it.", "The gradients are those of the magnetic state, whose order, uneven filling of the orbitals or slight distortion can give a site a gradient or an asymmetry that the structure's symmetry forbids. Where it makes a site's atoms differ, the largest is given. An NQR line leaves out the hyperfine field of that order, which would split it.", "The remaining notes are on the crystal's structure and ground state.", "r²SCAN can give a metal moments that are too large, or that the real one lacks, and can choose the wrong order."], "caution": "Some of these results are doubtful; see the notes after them.", "values": {"sites": {"W": {"Vzz_1e21_V_per_m2": 2.13, "asymmetry": 0.0}, "Mn": {"Vzz_1e21_V_per_m2": 0.14, "asymmetry": 0.0, "Vzz_axis": "along c", "isotope": "55Mn", "quadrupole_coupling_size_MHz": 1.1, "highest_NQR_line_MHz": 0.33}, "Ni1": {"Vzz_1e21_V_per_m2": -2.92, "asymmetry": 0.0, "isotope": "61Ni", "quadrupole_coupling_size_MHz": 11.4, "highest_NQR_line_MHz": 5.72}, "Ni2": {"Vzz_1e21_V_per_m2": 1.14, "asymmetry": 0.21, "isotope": "61Ni", "quadrupole_coupling_size_MHz": 4.46, "highest_NQR_line_MHz": 2.25}, "Ni3": {"Vzz_1e21_V_per_m2": 1.24, "asymmetry": 0.0, "isotope": "61Ni", "quadrupole_coupling_size_MHz": 4.85, "highest_NQR_line_MHz": 2.42}, "Ni4": {"Vzz_1e21_V_per_m2": -0.95, "asymmetry": 0.76, "isotope": "61Ni", "quadrupole_coupling_size_MHz": 3.74, "highest_NQR_line_MHz": 2.04}}}, "structure": {"cell": {"a": 3.57, "c": 10.709}, "sites": [["W", "1a", 0, 0, 0], ["Mn", "2g", 0, 0, 0.3382], ["Ni", "1c", 0.5, 0.5, 0], ["Ni", "2e", 0, 0.5, 0.5], ["Ni", "2h", 0.5, 0.5, 0.3325], ["Ni", "4i", 0, 0.5, 0.1657]], "relaxed_in": "r²SCAN", "starting_structure": "a calculated one from the Alexandria database"}, "ground_state": {"method": "r²SCAN", "program": "our DFT code", "energy_above_hull_meV_per_atom": 18, "magnetic_order": "antiferromagnetic"}, "notes_on_the_results": {"notes": ["At Mn, a coarser mesh of k-points changes the gradient by 8%.", "By Löwdin's projections, Mn's d orbitals hold 5.68 electrons, and dxy + dx²−y² − (dxz + dyz)/2 − dz² is +0.01, with z along the axis of Vzz. These counts move charge from anions to cations, so they compare only between sites with like neighbours, and to about 0.03 electron. A positive imbalance makes Vzz more positive, but uneven p orbitals, which aren't counted, often outweigh it.", "At W, Ni1, Ni2, Ni3 and Ni4, a coarser mesh of k-points may change the gradient by up to a quarter, or by 0.04 × 10²¹ V/m² where it is small."]}, "run_times": {"this_property": ["Our DFT code, r²SCAN single point with electric field gradients, 2 runs (24 atoms, spin-polarised): 54 s (676 k-points) and 97 s (392 k-points) on 16 vCPUs.", "Our DFT code, r²SCAN single point (24 atoms, 392 k-points, spin-polarised): 2.1 min on 16 vCPUs (Intel Xeon).", "Together these used 74 vCPU-minutes."]}}